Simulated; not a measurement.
{"formula": "SrZn2GaGe", "space_group": "Imm2", "property": "optical response and colour of a metal", "method": {"name": "r²SCAN", "program": "dft", "known_error": "In our tests on 21 metals, its reflectance near 633 nm missed the measured one by 4 percentage points in the median, but by 19 to 28 in copper, TiN and AuAl₂, and in an earlier test by 38 in VN."}, "notes": ["The spectrum is that of independent particles, without local fields or spin–orbit coupling. The free electrons' damping isn't calculated, but taken as 0.1 eV. The transitions between bands are smeared by 0.1 eV, and their lifetimes, which would smooth peaks and dips, are left out.", "A reflectance is a flat surface's at normal incidence, and the colour is that of its mirror reflection in daylight. They and ε are means over polarisations. The film is free-standing and has that mean ε, and the sunlight is AM1.5G. The sphere is far smaller than the wavelength, and a value for a range is a mean over photon energy.", "The lowest plasmon is taken as the first energy at which ε₁ rises through zero with an ε₂ under 2, or under 5 if that zero is sharp. The strongest peak of energy loss can lie far higher. Over 8 eV ε₁ often grazes zero, so the plasmon can be many eV wide, and another zero could have counted. Its energy hasn't been tested against measurement."], "structure": {"cell": {"a": 4.236, "b": 4.322, "c": 10.979}, "sites": [["Sr", "2a", 0, 0, 0], ["Zn", "2a", 0, 0, 0.3817], ["Zn", "2b", 0, 0.5, 0.7517], ["Ga", "2b", 0, 0.5, 0.2553], ["Ge", "2a", 0, 0, 0.6124]], "relaxed_in": "r²SCAN", "starting_structure": "a calculated one from the Alexandria database"}, "values": {"unscreened_plasma_energy_of_free_electrons_eV": 4.5, "least_unscreened_plasma_energy_over_polarisations_eV": 2.6, "polarisation_of_plasmon_and_onset": "along a", "lowest_plasmon_eV": 12.99, "interband_onset_eV": null, "reflectance_percent": {"450 nm": 59, "550 nm": 56, "633 nm": 48, "650 nm": 48}, "permittivity_at_633_nm": {"ε1": 10, "ε2": 20}, "interband_ε2": {"0.5 eV": 43, "0.75 eV": 23, "1 eV": 13, "1.25 eV": 16, "1.5 eV": 17, "2 eV": 20, "3 eV": 18, "5 eV": 6.1}, "colour_CIELAB": {"L*": 79, "a*": -4, "b*": -4, "C*": 6}, "sunlight_absorbed_by_an_opaque_piece_percent": 43, "daylight_through_a_10_nm_film_percent": 17, "width_of_hyperbolic_range_eV": 0.42, "absorption_of_a_small_sphere_in_water_um2_per_um3": {"400 to 700 nm": 10, "700 to 1350 nm": 6.6}, "mean_interband_ε2_from_800_to_2500_nm": 20}, "ground_state": {"method": "r²SCAN", "program": "dft", "energy_above_hull_meV_per_atom": 29, "magnetic_order": "none"}, "notes_on_the_results": {"notes": ["The free electrons' plasma energy is 4.50 eV (5.3 along a, 5.0 along b and 2.6 along c). The plasmon is given for light polarised along a, where the crystal conducts best. That polarisation's ε₁ first rises through zero at 1.40 eV, but with an ε₂ of 13 that is too damped to count as a plasmon. The lowest zero that is sharp, or has little loss, is the plasmon at 12.99 eV.", "Up to 8 eV, the mean ε₂ of the transitions between bands has a local peak of 29 at 2.4 eV. For light polarised along a, the ε₂ of the transitions between bands is already over 1 at 0.3 eV, the lowest energy that is looked at, so no onset is given. A clear window, in which it stays under 1 just above the plasmon, is looked for only where the plasmon lies under 5 eV.", "At 633 nm, by axis, ε is 13 + 16i along a, 11 + 14i along b and 7.0 + 31i along c. Depending on the polarisation, it reflects 45% along a, 42% along b and 58% along c, a contrast of 16 points.", "Between 0.5 and 5 eV, a small sphere of it in water absorbs with its most prominent peak at 1.46 eV, where its cross-section for each volume is 9.1 μm² per μm³ and ε is −0.79 + 11i for the polarisation that absorbs most. By 5 eV that cross-section has risen further, to 80. The sphere's plasmon needs ε₁ near −3.5 and a small ε₂.", "From 0.75 eV to 1.17 eV the crystal is hyperbolic: ε₁ is negative for one polarisation and positive for another, and in both larger in size than ε₂. The loss matters least at 1.00 eV, where ε is −20 + 16i along a, −25 + 17i along b and 25 + 13i along c. Its lower end is set by the positive ε₁, and just beyond it ε is 15 + 15i along c. Its upper end is set by the negative ε₁, and just beyond it ε is −11 + 11i along b.", "The remaining notes are on the crystal's structure and ground state.", "The crystal lies 29 meV per atom above another structure of this formula, one from OQMD in space group I4mm."]}, "run_times": {"this_property": ["r²SCAN single point with independent-particle optics (5 atoms, 576 k-points, 66 bands, k·p interpolation between the k-points): 65 s on 4 vCPUs (AMD EPYC)."]}}